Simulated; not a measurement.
{"formula": "Cs2CaThTe4", "space_group": "P2/m", "property": "electric field gradients and quadrupole couplings", "method": {"name": "r²SCAN+rVV10", "program": "dft", "known_error": "In our tests on 74 crystals, 83 quadrupole couplings of various elements lay typically 10% from the measured ones, and within 25% four times in five, though small ones can be far off."}, "notes": ["The gradients are for atoms at rest. Vzz is the tensor's principal value of largest size. A coupling is the size of eQVzz/h, for the isotope's tabulated quadrupole moment Q (Stone, IAEA, INDC(NDS)-0833, 2021). A site's number counts its element's sites in the structure's order.", "Spin–orbit coupling is left out, which can move the gradients at and beside Th and Te. In our tests it moved some heavy elements' by next to nothing, and Bi's in Bi₂Se₃ by over half.", "We haven't compared a gradient at Th with measurement, so the known error doesn't cover it.", "The remaining notes are on the crystal's structure and ground state.", "The gap in r²SCAN+rVV10 is typically 20 to 30% too narrow, by our tests.", "With spin–orbit coupling a gap in r²SCAN+rVV10 is usually too narrow, so it needn't be nearer the real one than the gap without."], "structure": {"cell": {"a": 7.972, "b": 4.658, "c": 9.248, "beta": 106.9}, "sites": [["Cs", "1a", 0, 0, 0], ["Cs", "1e", 0.5, 0.5, 0], ["Ca", "1f", 0, 0.5, 0.5], ["Th", "1g", 0.5, 0, 0.5], ["Te", "2m", 0.2395, 0, 0.6937], ["Te", "2n", 0.2735, 0.5, 0.3042]], "relaxed_in": "r²SCAN+rVV10", "starting_structure": "a calculated one from the Alexandria database"}, "values": {"sites": {"Cs1": {"Vzz_1e21_V_per_m2": -8.78, "asymmetry": 0.13, "isotope": "133Cs", "quadrupole_coupling_size_MHz": 0.728, "highest_NQR_line_MHz": 0.156}, "Cs2": {"Vzz_1e21_V_per_m2": -9.81, "asymmetry": 0.21, "isotope": "133Cs", "quadrupole_coupling_size_MHz": 0.813, "highest_NQR_line_MHz": 0.174}, "Ca": {"Vzz_1e21_V_per_m2": 0.6, "asymmetry": 0.29, "Vzz_axis": "at 79° to its shortest bond (to Te)", "isotope": "43Ca", "quadrupole_coupling_size_MHz": 0.592, "highest_NQR_line_MHz": 0.126}, "Th": {"Vzz_1e21_V_per_m2": -13.4, "asymmetry": 0.59, "isotope": "229Th", "quadrupole_coupling_size_MHz": 1007, "highest_NQR_line_MHz": 285}, "Te1": {"Vzz_1e21_V_per_m2": 1.35, "asymmetry": 0.31}, "Te2": {"Vzz_1e21_V_per_m2": -3.86, "asymmetry": 0.46}}}, "ground_state": {"method": "r²SCAN+rVV10", "program": "dft", "energy_above_hull_meV_per_atom": 0, "magnetic_order": "none"}, "run_times": {"this_property": ["r²SCAN+rVV10 single point with electric field gradients (8 atoms, 120 k-points): 41 s on 4 vCPUs (Intel Xeon)."]}}